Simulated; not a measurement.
{"formula": "NiC4O4·6H2O", "space_group": "P2_1/c", "property": "Bader charges", "method": {"name": "r²SCAN+U+rVV10 (U = 2.4 eV on Ni), with Bader's analysis of the density", "program": "our DFT code", "known_error": "In our tests on over 100 crystals, our DFT code's and VASP's mean charges of an element differed by 0.01 e in the median, and by about 0.3 e at most, in perchlorates, where our DFT code's match a calculation with all the electrons."}, "notes": ["Sites are numbered by element in the order of the structure's list, and are given only where an element's atoms differ by 0.05 e or more.", "A Bader charge is not an oxidation state: in a salt it's usually smaller, and in an alloy it also counts how the atoms share the space.", "Our own script averages the atoms' charges, and gives any maximum of the density on a bond between two like atoms of a non-metal or metalloid to those atoms.", "The remaining notes are on the crystal's structure and ground state.", "In our tests on oxides of divalent Mn or Ni, the gap in r²SCAN with a U was mostly too narrow, by up to 1.8 eV.", "r²SCAN+U+rVV10 can choose the wrong magnetic order, or give one to a crystal that really has none."], "caution": "The crystal's structure or ground state is in some doubt; see the notes after the results.", "values": {"mean_charges_e": {"Ni": 1.4, "H": 0.64, "C": 0.86, "O": -1.25}, "charges_of_unlike_sites_e": {"C1": 1.85, "C2": -0.14}, "mean_basin_volumes_Å3": {"Ni": 8.9, "H": 1.6, "C": 8.5, "O": 16.0}}, "structure": {"cell": {"a": 8.884, "b": 10.261, "c": 4.968, "beta": 95.8}, "sites": [["Ni", "2a", 0, 0, 0], ["H", "4e", 0.0047, 0.2437, 0.8185], ["H", "4e", 0.141, 0.5674, 0.0816], ["H", "4e", 0.166, 0.1775, 0.8781], ["H", "4e", 0.2209, 0.6349, 0.3436], ["H", "4e", 0.3741, 0.7256, 0.6753], ["H", "4e", 0.4852, 0.6652, 0.481], ["C", "4e", 0.3127, 0.0565, 0.2494], ["C", "4e", 0.4429, 0.0166, 0.4322], ["O", "4e", 0.0615, 0.1632, 0.7976], ["O", "4e", 0.1204, 0.6118, 0.25], ["O", "4e", 0.1857, 0.0072, 0.2869], ["O", "4e", 0.3354, 0.1356, 0.0656], ["O", "4e", 0.3792, 0.6933, 0.4909]], "relaxed_in": "r²SCAN+U+rVV10 (U = 2.4 eV on Ni)", "starting_structure": "a calculated one from the Materials Cloud three-dimensional crystals database, as copied in the data set Massive Atomic Diversity"}, "ground_state": {"method": "r²SCAN+U+rVV10", "program": "our DFT code", "energy_above_hull_meV_per_atom": 120, "magnetic_order": "ferromagnetic", "kind_of_order_is_decided_in_this_method": false}, "notes_on_the_results": {"notes": ["The remaining notes are on the crystal's structure and ground state.", "The magnetic order is undecided, since the lowest states are too close to rank with confidence."]}, "run_times": {"this_property": ["Our DFT code, r²SCAN+U+rVV10 single point with Bader charges (54 atoms, 96 k-points, spin-polarised): 90 s on 16 vCPUs (Intel Xeon)."]}}